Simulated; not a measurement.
{"formula": "MoIrGa", "space_group": "I4mm", "property": "orbital make-up of the electronic states", "method": {"name": "r²SCAN, with Löwdin's projections of the states", "program": "our DFT code", "known_error": "In our tests on 61 crystals, our DFT code and VASP agreed within 0.05 eV on a centre and 1 point on a share nine times in ten, but another choice of orbitals often changes a share by 10 to 60% of itself, and typically moves a centre by 0.1 eV, or by 0.3 for an early metal's d and 0.7 for a metal's p."}, "notes": ["Our DFT code projects the states on free atoms' orbitals, made orthogonal by Löwdin's method, and our own script averages over energy, so counts and shares are approximate.", "A shell's centre is the mean energy of the middle 80% of its filled states, over all its element's atoms, and its marks are the means around their 10% and 90% points. Its count includes its share of the bonds, so a formally empty shell has one too.", "Energies are from the Fermi level, and states are counted down to −12 eV, or −17 for Mo 4d, Ga 4s and Ga 4p. A shell may have gaps between its marks, so its centre is a mean and needn't be a level. Weight in a distant band can pull a mark far out, and the centre too.", "Densities of states are of both spins, and are converged to about 5%, except beside narrow peaks and in dips. Those at the Fermi level are averaged over about 0.1 eV, so beside a steep edge they take in its tail.", "The rest of the states lies in shells that aren't named, such as most elements' outer s, or in no orbital, as between the atoms. Most metals' empty p shells aren't projected on, so their neighbours' counts and shares take in part of that weight.", "These states are calculated without spin–orbit coupling, which would split Ir 5d."], "values": {"filled_shells": {"Mo 4d": {"electrons_per_atom": 5.2, "centre_eV": -3.2, "lower_mark_eV": -6.1, "upper_mark_eV": -1.0}, "Ir 5d": {"electrons_per_atom": 7.9, "centre_eV": -3.96, "lower_mark_eV": -6.3, "upper_mark_eV": -1.8}, "Ga 4s": {"electrons_per_atom": 1.0, "centre_eV": -8.17, "lower_mark_eV": -11.0, "upper_mark_eV": -3.6}, "Ga 4p": {"electrons_per_atom": 2.2, "centre_eV": -4.87, "lower_mark_eV": -9.2, "upper_mark_eV": -1.8}}, "states_at_the_fermi_level_per_eV_per_atom": 0.66, "mean_states_per_eV_per_atom_in_ranges_from_the_fermi_level": {"−1.5 to 0 eV": 0.36, "−0.3 to 0 eV": 0.32, "0 to 0.3 eV": 0.95, "0 to 1.5 eV": 0.78}, "shares_at_the_fermi_level_percent": {"Mo 4d": 62, "Ir 5d": 23, "Ga 4p": 9, "Ga 4s": 2, "the rest": 4}, "states_at_the_fermi_level_per_eV_per_atom_of_its_element": {"Mo 4d": 1.22, "Ir 5d": 0.46, "Ga 4s": 0.037, "Ga 4p": 0.18}}, "structure": {"cell": {"a": 2.844, "c": 10.765}, "sites": [["Mo", "2a", 0, 0, 0], ["Ir", "2a", 0, 0, 0.3333], ["Ga", "2a", 0, 0, 0.6733]], "relaxed_in": "r²SCAN", "starting_structure": "a calculated one from the Alexandria database"}, "ground_state": {"method": "r²SCAN", "program": "our DFT code", "energy_above_hull_meV_per_atom": 85, "magnetic_order": "none"}, "notes_on_the_results": {"notes": ["Within 1.5 eV of the Fermi level the density of states, per eV and atom and averaged over about 0.1 eV, is highest (0.99) at +0.20 eV. Within 1.5 eV of the Fermi level it is lowest (0.15) at −0.35 eV."]}, "run_times": {"this_property": ["Our DFT code, r²SCAN single point with density of states (3 atoms, 13×13×13 k-mesh, 24×24×24 k-mesh for the density of states): 42 s on 4 vCPUs (AMD EPYC)."]}}